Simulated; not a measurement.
{"material": "R-3m Sb(0001) on R-3c LaCuO₃(01-12)", "family": "joints between two conductors", "design": {"substrate": "LaCuO3", "film": "Sb", "fit": 1}, "method": "One abrupt interface between two stoichiometric slabs in vacuum, at 0 K, with the film strained to the substrate. Indices are on the axes of each space group's standard setting. Each crystal was relaxed beforehand in r²SCAN+rVV10 in VASP. The learned potential PET-MAD ranked its faces and endings, and with D3 chose the arrangement, and but for magnetic metals and some other magnets set the film's thinning and inner displacements and each slab's far face, which DFT holds as they are. r²SCAN+rVV10 in our DFT code (PAW, 480 eV, dipole correction) relaxed up to 6 Å on each side of the interface, and the same atoms of each slab alone, for up to three pairs of endings. The values are those of the pair with the highest work of separation less the cost of its two cuts, which is the potential's less what the bare slabs gain in DFT.", "check_against_measurements": {"summary": "The works were compared with published values for 30 pairs. The 6 pairs of solid elements, whose values rest on estimated surface energies, were 0.27 J/m² off (root mean square), but the 24 of a metal on a carbide, nitride or boride, mostly measured as liquid drops and then raised by 28% (the median by which the solid metals' calculated surface energies exceed their liquids' measured surface tensions), were 1.3 J/m² too high on average, and their differences hardly beat predicting none (1.15 against 1.26 J/m²). The work functions of 41 faces, nearly all of elements, were 0.31 eV off, and 0.11 eV too low on average. Works between other compounds, and the distance, are unchecked. About a fifth of the library was added after this comparison: most of its magnets, ordered alloys and semimetals, every crystal of over 24 atoms, and those with Pr, Nd or a noble gas.", "properties": {"work of separation": {"bar": "missed, with an error in a change of 1.18 J/m², against a bar of 0.45 and 1.44 for predicting no change", "least_change_taken_as_resolved": "1.45 J/m²"}, "contact potential": {"bar": "missed, with an error in a change of 0.41 eV, against a bar of 0.30 and 0.82 for predicting no change", "least_change_taken_as_resolved": "0.45 eV"}}}, "warnings": ["Nothing tests how far the two crystals would react in time, or whether this interface could be grown. Other faces, endings or oxygen contents can give very different values."], "caution": "Some of these results are doubtful; see the notes after them.", "substrate": {"formula": "LaCuO3", "space_group": "R-3c", "lattice_lengths_A": [5.47, 5.47, 13.144], "face": "(01-12)", "cells_in_the_ending": 1, "outer_planes_before_relaxing": "Cu₂O₂, O₂ at 0.4 Å, La₂O₂ at 2.1 Å", "on_the_relaxed_bare_face": "each element's outermost atom lies at a depth of 0.0 Å for Cu, 0.2 Å for O and 1.8 Å for La", "bare_work_function_eV": 6.37}, "film": {"formula": "Sb", "space_group": "R-3m", "lattice_lengths_A": [4.33, 4.33, 11.337], "face": "(0001)", "cells_in_the_ending": 1, "outer_planes_before_relaxing": "Sb, Sb at 1.5 Å", "note": "The lattice lengths are the unstrained crystal's, and the bare levels the strained film's.", "bare_work_function_eV": 4.36}, "fit": "9 cells of Sb(0001) on 5 of LaCuO₃(01-12), with [10-10] along [2-201], in 147.7 Å² and 222 atoms; the film is strained by +2.6% and −1.5% in the plane and −0.8% along its normal", "values": {"work_of_separation_J_per_m2": 2.02, "shortest_distance_across_A": 1.96, "contact_potential_eV": -2.01}, "standard_errors": {}, "definitions": {"work_of_separation_J_per_m2": "The energy to part the interface into two relaxed slabs, with the film still strained.", "shortest_distance_across_A": "The shortest distance between an atom of the substrate and one of the film.", "contact_potential_eV": "The film's work function less the substrate's, on the bare faces that join."}, "search": ["the learned potential PET-MAD, with D3's dispersion, relaxed 32 placings of 2 pairs of endings, and has a work of separation of 2.23 J/m² for this one", "LaCuO₃ ends, before relaxing and in one cell of its face, in Cu₂O₂, O₂ at 0.4 Å, La₂O₂ at 2.1 Å", "Sb ends, before relaxing and in one cell of its face, in Sb, Sb at 1.5 Å"], "other_endings": ["in the same DFT with LaCuO₃ ending in La₂O₂, Cu₂O₂ at 1.8 Å, O₂ at 2.1 Å, which ranks 1.37 J/m² behind: contact potential +1.06 eV and work of separation 0.63 J/m², with a bare work function of 3.30 eV for LaCuO₃ and Sb–O nearest across (its joined cell's furthest atom, of O, moved 1.44 Å; less sure, for a rearranged joined cell and the start of a reaction or of mixing)"], "bonding": "shortest distance across 1.96 Å (Sb–O, the film's atom first); contacts within 1.17 times their covalent radii and 0.7 Å of both atoms' shortest: Sb–O 15.6 per nm² at 1.96–2.25 Å", "structure": {"cell_A": [[5.401, 5.47, 0.0], [-16.203, 10.939, 0.0], [0.0, 0.0, 38.4]], "symbols": "La La O O O O Cu Cu O O La La O O O O Cu Cu O O La La O O O O Cu Cu O O La La O O O O Cu Cu O O La La O O O O Cu Cu O O La La O O O O Cu Cu O O La La O O O O Cu Cu O O La La O O O O Cu Cu O O La La O O O O Cu Cu O O La La O O O O Cu Cu O O La La O O O O Cu Cu O O La La O O O O Cu Cu O O La La O O O O Cu Cu O O La La O O O O Cu Cu O O La La O O O O Cu Cu O O Sb Sb Sb Sb Sb Sb Sb Sb Sb Sb Sb Sb Sb Sb Sb Sb Sb Sb Sb Sb Sb Sb Sb Sb Sb Sb Sb Sb Sb Sb Sb Sb Sb Sb Sb Sb Sb Sb Sb Sb Sb Sb Sb Sb Sb Sb Sb Sb Sb Sb Sb Sb Sb Sb Sb Sb Sb Sb Sb Sb Sb Sb Sb Sb Sb Sb Sb Sb Sb Sb Sb Sb", "substrate_atoms": 150, "positions_from_the_learned_potential_A": [[-11.0, 8.09, 7.41], [-8.31, 11.06, 7.41], [-5.43, 11.23, 6.98], [-8.15, 13.39, 6.99], [-9.68, 14.93, 8.89], [-12.37, 9.69, 8.88], [-5.52, 10.92, 9.09], [-8.22, 13.7, 9.08], [-6.76, 12.41, 9.23], [-9.46, 12.21, 9.24], [-8.22, 10.93, 11.13], [-10.92, 8.21, 11.13], [-8.18, 13.93, 11.03], [-10.9, 10.68, 11.03], [-6.98, 12.16, 12.82], [-9.67, 12.46, 12.85], [-8.17, 13.68, 12.97], [-5.5, 10.92, 12.97], [-9.37, 15.19, 13.14], [-12.06, 9.41, 13.13], [-10.86, 8.14, 14.84], [-8.15, 10.98, 14.88], [-5.61, 11.12, 14.92], [-8.12, 13.45, 14.91], [-9.95, 14.68, 17.08], [-12.59, 9.99, 17.04], [-10.81, 10.89, 16.92], [-8.15, 13.74, 16.91], [-6.48, 12.72, 17.17], [-9.3, 12.13, 17.14], [-0.2, 8.09, 7.41], [-2.91, 5.59, 7.41], [-0.03, 5.76, 6.98], [-2.75, 7.92, 6.99], [-4.28, 9.46, 8.89], [-1.57, 9.69, 8.88], [-0.12, 5.45, 9.09], [-2.82, 8.23, 9.08], [-1.36, 6.94, 9.23], [-4.06, 6.74, 9.24], [-2.82, 5.46, 11.13], [-0.12, 8.21, 11.13], [-2.78, 8.46, 11.03], [-5.49, 5.21, 11.03], [-1.57, 6.69, 12.85], [-4.28, 6.99, 12.82], [-2.78, 8.2, 12.98], [-0.07, 5.46, 12.98], [-4.0, 9.71, 13.15], [-1.28, 9.44, 13.17], [-0.05, 8.16, 14.84], [-2.73, 5.48, 14.89], [0.01, 5.75, 14.92], [-2.8, 7.89, 14.93], [-4.29, 9.37, 17.14], [-1.74, 9.89, 16.81], [-5.53, 5.45, 16.94], [-2.71, 8.11, 16.92], [-0.98, 7.16, 17.19], [-3.92, 6.51, 17.16], [-5.6, 8.09, 7.41], [-2.91, 11.06, 7.41], [-5.43, 5.76, 6.98], [-8.15, 7.92, 6.99], [-9.68, 9.46, 8.89], [-6.97, 9.69, 8.88], [-5.52, 5.45, 9.09], [-8.22, 8.23, 9.08], [-6.76, 6.94, 9.23], [-9.46, 6.74, 9.24], [-2.82, 10.93, 11.13], [-5.52, 8.21, 11.13], [-8.18, 8.46, 11.03], [-5.49, 10.68, 11.03], [-6.97, 6.7, 12.8], [-9.66, 6.99, 12.9], [-8.16, 8.22, 12.99], [-5.47, 5.48, 12.99], [-9.35, 9.73, 13.19], [-6.66, 9.4, 13.12], [-5.38, 8.25, 14.86], [-8.11, 5.55, 14.74], [-5.5, 5.83, 15.0], [-8.01, 8.01, 14.99], [-9.92, 9.14, 17.02], [-7.12, 9.73, 17.03], [-5.53, 10.96, 16.92], [-8.13, 8.06, 16.95], [-6.94, 6.64, 18.24], [-9.18, 6.45, 16.92], [-11.0, 13.56, 7.41], [-13.71, 11.06, 7.41], [-10.83, 11.23, 6.98], [-13.55, 13.39, 6.99], [1.13, 3.99, 8.89], [3.83, 4.22, 8.88], [-10.92, 10.92, 9.09], [2.58, 2.76, 9.08], [-12.16, 12.41, 9.23], [-14.86, 12.21, 9.24], [-13.62, 10.93, 11.13], [-10.92, 13.68, 11.13], [2.62, 2.99, 11.03], [-10.9, 16.15, 11.03], [-12.37, 12.17, 12.83], [1.15, 1.51, 12.86], [2.64, 2.75, 12.98], [-10.87, 10.92, 12.98], [1.43, 4.25, 13.14], [-12.07, 14.9, 13.13], [-10.83, 13.63, 14.83], [-13.54, 11.01, 14.8], [-10.91, 11.17, 14.92], [-13.49, 13.5, 14.95], [0.97, 3.78, 16.99], [3.58, 4.55, 17.1], [5.34, 5.51, 17.03], [2.66, 2.8, 16.98], [-11.9, 12.54, 17.31], [-14.54, 11.98, 17.06], [-0.2, 2.62, 7.41], [2.49, 5.59, 7.41], [-0.03, 0.29, 6.98], [-2.75, 2.45, 6.99], [-4.28, 3.99, 8.89], [-1.57, 4.22, 8.88], [5.28, 5.45, 9.09], [-2.82, 2.76, 9.08], [-1.36, 1.47, 9.23], [1.34, 6.74, 9.24], [2.58, 5.46, 11.13], [-0.12, 2.74, 11.13], [-2.78, 2.99, 11.03], [-0.09, 5.21, 11.03], [-1.56, 1.23, 12.85], [1.14, 6.98, 12.77], [-2.79, 2.75, 12.98], [5.33, 5.46, 12.98], [-3.99, 4.28, 13.2], [-1.29, 3.95, 13.2], [-0.03, 2.68, 14.84], [2.7, 5.49, 14.81], [-0.08, 0.18, 14.96], [-2.87, 2.44, 14.91], [-4.47, 3.66, 17.04], [-1.57, 4.28, 16.87], [0.03, 5.52, 16.9], [-2.77, 2.72, 16.9], [-1.05, 1.77, 17.04], [1.67, 6.59, 17.57], [-12.66, 13.25, 31.42], [2.97, 4.75, 29.93], [-10.79, 15.1, 27.61], [-0.56, 1.14, 26.13], [3.03, 4.78, 23.89], [-10.77, 15.11, 22.34], [-12.7, 13.59, 20.28], [2.92, 5.28, 18.86], [0.54, 5.34, 31.42], [-0.03, 7.79, 29.93], [2.42, 7.2, 27.61], [-3.56, 4.18, 26.13], [0.03, 7.82, 23.89], [2.42, 7.18, 22.36], [0.39, 5.49, 20.31], [0.26, 7.96, 18.6], [-0.66, 1.09, 31.42], [-1.23, 3.54, 29.93], [1.22, 2.95, 27.61], [0.64, 5.39, 26.13], [-1.17, 3.56, 23.89], [1.22, 2.97, 22.33], [-0.06, 0.88, 20.13], [-0.47, 3.25, 18.37], [-2.46, 8.38, 31.42], [-3.03, 10.83, 29.93], [-5.99, 4.77, 27.61], [-6.56, 7.22, 26.13], [-2.97, 10.86, 23.89], [-5.9, 4.78, 22.39], [-2.1, 8.64, 20.23], [-3.01, 10.59, 18.23], [-3.66, 4.13, 31.42], [-4.23, 6.57, 29.93], [-1.78, 5.99, 27.61], [-2.36, 8.43, 26.13], [-4.17, 6.6, 23.89], [-1.75, 5.98, 22.41], [-3.0, 3.92, 20.16], [-3.74, 6.51, 19.15], [-5.46, 11.42, 31.42], [-11.43, 8.4, 29.93], [-8.99, 7.81, 27.61], [-9.56, 10.25, 26.13], [-11.37, 8.43, 23.89], [-8.97, 7.89, 22.37], [-4.99, 11.55, 20.25], [-10.98, 8.37, 18.61], [-6.66, 7.17, 31.42], [-7.23, 9.61, 29.93], [-4.79, 9.03, 27.61], [-5.36, 11.47, 26.13], [-7.17, 9.64, 23.89], [-4.72, 9.05, 22.4], [-6.35, 7.36, 20.09], [-7.14, 9.96, 19.04], [-8.46, 14.46, 31.42], [-14.43, 11.44, 29.93], [-11.99, 10.85, 27.61], [-12.56, 13.29, 26.13], [-14.37, 11.46, 23.89], [-11.98, 10.86, 22.36], [-8.06, 14.33, 20.23], [-13.39, 11.26, 18.5], [-9.66, 10.21, 31.42], [-10.23, 12.65, 29.93], [-7.79, 12.07, 27.61], [-8.36, 14.51, 26.13], [-10.17, 12.68, 23.89], [-7.79, 12.08, 22.35], [-9.71, 10.64, 20.19], [-10.31, 13.28, 18.54]], "relaxed_positions_A": [[-11.0, 8.09, 7.41], [-8.31, 11.06, 7.41], [-5.43, 11.23, 6.98], [-8.15, 13.39, 6.99], [-9.68, 14.93, 8.89], [-12.37, 9.69, 8.88], [-5.52, 10.92, 9.09], [-8.22, 13.7, 9.08], [-6.76, 12.41, 9.23], [-9.46, 12.21, 9.24], [-8.22, 10.93, 11.13], [-10.92, 8.21, 11.13], [-8.18, 13.93, 11.03], [-10.9, 10.68, 11.03], [-6.98, 12.15, 12.82], [-9.67, 12.46, 12.84], [-8.16, 13.68, 12.99], [-5.48, 10.93, 12.99], [-9.35, 15.2, 13.18], [-12.04, 9.4, 13.18], [-10.85, 8.12, 14.88], [-8.12, 10.95, 14.9], [-5.62, 11.14, 14.96], [-8.13, 13.4, 14.96], [-9.94, 14.64, 17.12], [-12.57, 9.96, 17.01], [-10.77, 10.86, 16.92], [-8.14, 13.7, 16.95], [-6.45, 12.71, 17.24], [-9.29, 12.11, 17.25], [-0.2, 8.09, 7.41], [-2.91, 5.59, 7.41], [-0.03, 5.76, 6.98], [-2.75, 7.92, 6.99], [-4.28, 9.46, 8.89], [-1.57, 9.69, 8.88], [-0.12, 5.45, 9.09], [-2.82, 8.23, 9.08], [-1.36, 6.94, 9.23], [-4.06, 6.74, 9.24], [-2.82, 5.46, 11.13], [-0.12, 8.21, 11.13], [-2.78, 8.46, 11.03], [-5.49, 5.21, 11.03], [-1.57, 6.67, 12.84], [-4.28, 7.01, 12.83], [-2.76, 8.2, 13.0], [-0.06, 5.47, 12.99], [-3.96, 9.73, 13.2], [-1.26, 9.43, 13.21], [-0.02, 8.17, 14.88], [-2.68, 5.47, 14.92], [-0.01, 5.77, 14.95], [-2.77, 7.86, 14.97], [-4.26, 9.37, 17.13], [-1.72, 9.89, 16.86], [-5.5, 5.47, 17.02], [-2.68, 8.11, 16.96], [-0.95, 7.18, 17.25], [-3.88, 6.51, 17.27], [-5.6, 8.09, 7.41], [-2.91, 11.06, 7.41], [-5.43, 5.76, 6.98], [-8.15, 7.92, 6.99], [-9.68, 9.46, 8.89], [-6.97, 9.69, 8.88], [-5.52, 5.45, 9.09], [-8.22, 8.23, 9.08], [-6.76, 6.94, 9.23], [-9.46, 6.74, 9.24], [-2.82, 10.93, 11.13], [-5.52, 8.21, 11.13], [-8.18, 8.46, 11.03], [-5.49, 10.68, 11.03], [-6.97, 6.68, 12.8], [-9.66, 7.0, 12.93], [-8.14, 8.22, 13.02], [-5.46, 5.49, 13.02], [-9.33, 9.73, 13.21], [-6.64, 9.4, 13.13], [-5.33, 8.27, 14.88], [-8.06, 5.57, 14.78], [-5.5, 5.87, 15.06], [-7.99, 8.03, 15.04], [-9.91, 9.13, 17.09], [-7.1, 9.73, 17.12], [-5.5, 10.96, 16.96], [-8.09, 8.06, 17.03], [-6.93, 6.59, 18.36], [-9.14, 6.45, 16.98], [-11.0, 13.56, 7.41], [-13.71, 11.06, 7.41], [-10.83, 11.23, 6.98], [-13.55, 13.39, 6.99], [1.13, 3.99, 8.89], [3.83, 4.22, 8.88], [-10.92, 10.92, 9.09], [2.58, 2.76, 9.08], [-12.16, 12.41, 9.23], [-14.86, 12.21, 9.24], [-13.62, 10.93, 11.13], [-10.92, 13.68, 11.13], [2.62, 2.99, 11.03], [-10.9, 16.15, 11.03], [-12.37, 12.16, 12.84], [1.14, 1.52, 12.88], [2.65, 2.75, 13.0], [-10.86, 10.93, 13.0], [1.46, 4.27, 13.18], [-12.05, 14.88, 13.15], [-10.78, 13.65, 14.84], [-13.49, 11.02, 14.82], [-10.87, 11.21, 14.95], [-13.49, 13.49, 14.99], [0.98, 3.78, 17.01], [3.6, 4.56, 17.17], [5.37, 5.48, 17.06], [2.68, 2.8, 17.01], [-11.91, 12.51, 17.35], [-14.52, 11.95, 17.11], [-0.2, 2.62, 7.41], [2.49, 5.59, 7.41], [-0.03, 0.29, 6.98], [-2.75, 2.45, 6.99], [-4.28, 3.99, 8.89], [-1.57, 4.22, 8.88], [5.28, 5.45, 9.09], [-2.82, 2.76, 9.08], [-1.36, 1.47, 9.23], [1.34, 6.74, 9.24], [2.58, 5.46, 11.13], [-0.12, 2.74, 11.13], [-2.78, 2.99, 11.03], [-0.09, 5.21, 11.03], [-1.56, 1.21, 12.86], [1.13, 6.99, 12.79], [-2.78, 2.74, 13.0], [5.34, 5.45, 13.01], [-3.96, 4.3, 13.23], [-1.26, 3.94, 13.22], [-0.01, 2.67, 14.86], [2.71, 5.49, 14.86], [-0.07, 0.16, 14.99], [-2.86, 2.43, 14.94], [-4.45, 3.66, 17.09], [-1.54, 4.27, 16.9], [0.03, 5.53, 16.94], [-2.74, 2.72, 16.93], [-1.02, 1.75, 17.07], [1.68, 6.57, 17.52], [-12.69, 13.25, 31.53], [2.94, 4.76, 30.04], [-10.81, 15.11, 27.73], [-0.59, 1.14, 26.25], [3.0, 4.78, 24.01], [-10.82, 15.13, 22.45], [-12.78, 13.66, 20.3], [2.91, 5.34, 18.88], [0.51, 5.35, 31.53], [-0.06, 7.79, 30.04], [2.39, 7.21, 27.73], [-3.59, 4.18, 26.25], [-0.0, 7.82, 24.01], [2.39, 7.2, 22.47], [0.34, 5.47, 20.33], [0.3, 7.95, 18.63], [-0.69, 1.1, 31.53], [-1.26, 3.54, 30.04], [1.19, 2.95, 27.73], [0.61, 5.4, 26.25], [-1.2, 3.57, 24.01], [1.18, 2.95, 22.4], [0.02, 0.84, 20.21], [-0.44, 3.22, 18.36], [-2.49, 8.39, 31.53], [-3.06, 10.83, 30.04], [-6.01, 4.78, 27.73], [-6.59, 7.22, 26.25], [-3.0, 10.86, 24.01], [-5.96, 4.79, 22.5], [-2.07, 8.62, 20.26], [-3.01, 10.57, 18.26], [-3.69, 4.13, 31.53], [-4.26, 6.58, 30.04], [-1.81, 5.99, 27.73], [-2.39, 8.44, 26.25], [-4.2, 6.61, 24.01], [-1.78, 5.99, 22.5], [-2.91, 3.86, 20.22], [-3.71, 6.46, 19.24], [-5.49, 11.43, 31.53], [-11.46, 8.4, 30.04], [-9.01, 7.82, 27.73], [-9.59, 10.26, 26.25], [-11.4, 8.43, 24.01], [-9.0, 7.87, 22.47], [-4.99, 11.53, 20.29], [-10.96, 8.36, 18.65], [-6.69, 7.17, 31.53], [-7.26, 9.62, 30.04], [-4.81, 9.03, 27.73], [-5.39, 11.48, 26.25], [-7.2, 9.65, 24.01], [-4.76, 9.05, 22.5], [-6.34, 7.36, 20.15], [-7.18, 9.97, 19.1], [-8.49, 14.47, 31.53], [-14.46, 11.44, 30.04], [-12.01, 10.85, 27.73], [-12.59, 13.3, 26.25], [-14.4, 11.47, 24.01], [-11.99, 10.85, 22.47], [-8.05, 14.25, 20.24], [-13.3, 11.24, 18.48], [-9.69, 10.21, 31.53], [-10.26, 12.66, 30.04], [-7.81, 12.07, 27.73], [-8.39, 14.51, 26.25], [-10.2, 12.69, 24.01], [-7.81, 12.08, 22.46], [-9.78, 10.63, 20.27], [-10.34, 13.26, 18.57]], "largest_force_eV_per_A": 0.012}, "notes_on_the_results": {"warnings": ["Sb has few states at its Fermi level, which its faces, strain or doping can therefore move, and it's calculated without spin–orbit coupling.", "The joined cell has rearranged, moving an atom of O in LaCuO₃ by 1.5 Å, and another search could end elsewhere."]}, "run_times": ["structure search with the learned potential PET-MAD and D3 (222 atoms): 749 s on 16 vCPUs (AMD EPYC).", "r²SCAN+rVV10 relaxation of a slab in our DFT code, 5 runs (72 to 222 atoms): 59 to 1,642 s each on 16 vCPUs (AMD EPYC).", "r²SCAN+rVV10 single point of a slab in our DFT code, 4 runs (150 to 222 atoms): 208 to 893 s each on 60 vCPUs (AMD EPYC, Intel Xeon).", "r²SCAN+rVV10 single point of a slab in our DFT code (72 atoms): 242 s on 16 vCPUs (AMD EPYC)."]}